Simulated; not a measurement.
{"formula": "Na2SO3", "space_group": "P-3", "property": "relaxed structure and ground state", "method": {"name": "BLYP", "program": "dft", "in_general": "The crystal is relaxed with density functional theory in a plane-wave PAW code, using BLYP, a GGA functional, with spin. DFT starts from a learned potential's guess (PET-MAD or PET-OMat) where that lies near the starting structure, and from the starting structure too where the guess goes far. A few collinear magnetic orders are tried wherever a moment survives, and the relaxation keeps the starting symmetry unless such an order lowers it. All this is at 0 K, for perfectly ordered crystals, without zero-point energy, spin–orbit coupling, a Hubbard U or long-range dispersion forces."}, "values": {"volume_Å3_per_atom": 14.15, "density_g_per_cm3": 2.47, "formation_energy_eV_per_atom": -1.679, "band_gap_eV": 4.86, "least_direct_gap_eV": 5.11, "magnetic_order": "none"}, "structure": {"cell": {"a": 5.564, "c": 6.332}, "sites": [["Na", "1a", 0, 0, 0], ["Na", "1b", 0, 0, 0.5], ["Na", "2d", "1/3", "2/3", 0.1619], ["S", "2d", "1/3", "2/3", 0.6693], ["O", "6g", 0.1152, 0.3836, 0.7681]], "relaxed_in": "BLYP", "starting_structure": "a calculated one from the Materials Project", "before_relaxation": {"space_group": "P-3", "cell": {"a": 5.523, "c": 6.199}, "sites": [["Na", "1a", 0, 0, 0], ["Na", "1b", 0, 0, 0.5], ["Na", "2d", "1/3", "2/3", 0.1659], ["S", "2d", "1/3", "2/3", 0.6649], ["O", "6g", 0.1208, 0.3823, 0.7652]]}}, "notes_on_the_results": {"notes": ["Relaxed Na₂SO₃: space group P-3, 12 atoms in the primitive cell, 14.15 Å³ per atom, 2.47 g/cm³", "Neighbours: Na1 has 6 O at 2.40 Å [NaO₆ octahedron, angles 86 to 94°]. Na2 has 6 O at 2.55 Å [NaO₆ octahedron, angles 80 to 100°]. Na3 has 6 O (3 at 2.41 and 3 at 2.87 Å) and 2 S at 3.12 and 3.21 Å [3 more O at 3.25 Å]. S has 3 O at 1.56 Å and 2 Na at 3.12 and 3.21 Å. O has 1 S at 1.56 Å and 4 Na (3 at 2.40 to 2.55 and 1 at 2.87 Å). The shortest Na–Na distance is 3.17 Å.", "Formation energy: −1.679 eV per atom, from bcc Na (space group Im-3m), orthorhombic S₈ (space group Fddd) and O₂ molecules.", "Magnetism: no moments survive from a start with parallel spins.", "Band gap (BLYP): 4.86 eV, indirect, from A to a point near k = (0.33, 0.33, 0.13). The least direct gap is 5.11 eV, at a point near k = (0.29, 0.29, 0.17). Here k is in the reciprocal axes of the conventional cell."]}, "run_times": {"this_calculation": ["BLYP single point, 2 runs (12 atoms): 11 s (72 k-points, spin-polarised) and 16 s (294 k-points) on 4 vCPUs (Intel Xeon).", "BLYP relaxation (12 atoms, 72 k-points, 8 steps): 13 s on 4 vCPUs (Intel Xeon).", "BLYP single point with band energies, 4 runs (12 atoms, 4×4×4 k-mesh): from 4 s (bands at 33 k-points) to 13 s (bands at 89 k-points) on 4 vCPUs, summing to 29 s.", "Together these used 4.6 vCPU-minutes."]}}